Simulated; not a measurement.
{"formula": "CdInAsS", "space_group": "R3m", "property": "self-trapping of a carrier as a small polaron", "of": {"carrier": "electron"}, "method": {"name": "r²SCAN+rVV10 supercell at one k-point, searched from several distortions in PBEsol, with the carrier's self-interaction avoided by taking its energy from an orbital of the distorted, neutral cell and its forces from a run with a twentieth of it", "program": "VASP 6.6.1, with our DFT code for the permittivities", "known_error": "In 34 cases in oxides and halides, of which only three were free holes, it agreed with measurement on whether a carrier traps itself."}, "notes": ["A starting distortion around a single atom was calculated for In and Cd, and for no other element."], "caution": "The crystal's structure or ground state is in some doubt; see the notes after the results.", "structure": {"cell": {"a": 4.232, "c": 20.628}, "sites": [["Cd", "3a", 0, 0, 0], ["In", "3a", 0, 0, 0.4981], ["As", "3a", 0, 0, 0.8733], ["S", "3a", 0, 0, 0.3753]], "relaxed_in": "r²SCAN+rVV10", "starting_structure": "a calculated one, made by putting other elements into a structure from the Materials Project or the Crystallography Open Database and relaxing it with the learned potential PET-OMat"}, "values": {"trapping_energy_eV": 0.0}, "ground_state": {"method": "r²SCAN+rVV10", "program": "our DFT code", "energy_above_hull_meV_per_atom": 20, "magnetic_order": "none"}, "notes_on_the_results": {"notes": ["The supercell has 48 atoms, and its images lie 11.2 Å apart. In that cell, at one mean-value k-point, away from Γ, VASP relaxed three starting distortions with PBEsol, in which none bound the electron, and then the likeliest of them with r²SCAN+rVV10. In r²SCAN+rVV10, at that k-point, the undistorted cell's lowest empty orbital is 33% on S, 31% on Cd, 23% on As and 13% on In, counting only what lies within spheres about the atoms, which would miss much of it if it is s-like.", "No self-trapped electron was found. From the likeliest starting structure it spread too far to count as localised in both functionals, even when the forces that it exerts on the atoms were artificially increased. So the trapping energy is given as 0. A large polaron, wider than the cell, isn't ruled out.", "The remaining notes are on the crystal's structure and ground state.", "At its size, the gap in r²SCAN+rVV10 is typically 20 to 40% too narrow, by our tests, and can be under half the real one."]}, "run_times": {"this_property": ["Our DFT code, r²SCAN single point, 2 runs (4 atoms): 3 s (108 k-points) and 4 s (392 k-points) on 4 vCPUs.", "Our DFT code, r²SCAN single point with band energies, 4 runs (4 atoms, 242 k-points): from 5 s (bands at 19 k-points) to 9 s (bands at 150 k-points) on 4 vCPUs (Intel Xeon), summing to 28 s.", "Our DFT code, r²SCAN DFPT Γ-point phonons, permittivity and Born charges with their ground state (4 atoms, 392 k-points, further k-points of its own for the field's response): 40 s on 16 vCPUs (AMD EPYC)."]}}